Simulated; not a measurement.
{"formula": "DyAgSi", "space_group": "P-62m", "property": "phonon-limited electrical resistivity", "method": {"name": "An attempt at harmonic phonons and their coupling to the electrons by linear response in r²SCAN, without spin–orbit coupling, and then at the Boltzmann equation, whose result our own script scales to the converged plasma energy", "program": "our DFT code"}, "notes": ["Our DFT code relaxed the crystal again in r²SCAN, where its volume is the same. Linear response gave its harmonic phonons and their coupling to the electrons, on a mesh that stands for a supercell 13 Å wide. The electrons' smearing of 0.4 eV, with which the phonons were calculated, can hide a weak charge-density wave. For the sums over the Fermi surface, the phonons and their coupling were interpolated onto a much denser mesh.", "The 4f moments of Dy, which would scatter the carriers too, are left out.", "The remaining notes are on the crystal's structure and ground state.", "Dy is calculated as trivalent, with its 4f electrons held in the core, so their moment and levels are left out. Its PAW file is pslibrary's, regenerated with an added f projector that was set by agreement with VASP."], "caution": "Some of these results are doubtful; see the notes after them.", "structure": {"cell": {"a": 7.018, "c": 4.181}, "sites": [["Dy", "3f", 0.4178, 0, 0], ["Ag", "3g", 0.7498, 0, 0.5], ["Si", "1a", 0, 0, 0], ["Si", "2d", "1/3", "2/3", 0.5]], "relaxed_in": "r²SCAN", "starting_structure": "a calculated one from the Materials Project"}, "values": {"resistivity_300K_microohm_cm": null}, "ground_state": {"method": "r²SCAN", "program": "our DFT code", "energy_above_hull_meV_per_atom": 0, "magnetic_order_without_4f_moments": "none"}, "notes_on_the_results": {"notes": ["No value is given. It is a semimetal or a poor metal, with a plasma energy of 1.4 eV in r²SCAN, whose few carriers depend too much on the functional and the mesh.", "The run's numbers follow all the same. They may be far off.", "By the Boltzmann equation, phonons give a perfect crystal 76.5 μΩ cm at 300 K, as the inverse of its mean conductivity. It is 127 in the plane of a and b, and 42.8 along c.", "Carriers, in r²SCAN: a plasma energy of 1.40 eV, 0.13 states per eV per atom at the Fermi level, and a root mean square speed of 0.34 × 10⁶ m/s. The plasma energy is a root mean square over directions. It is 1.08 in the plane of a and b, and 1.88 along c.", "Scattering: λ = 0.14, and λ_tr = 0.14 with each collision counted by how much it turns the current. Half of λ_tr comes from phonons under 13.3 meV. The lifetime, by Drude's formula, is 32.7 fs.", "In μΩ cm, the resistivity is 1207 λ_tr over the square of the plasma energy in eV, times 0.95 for how fully 300 K excites the phonons, and times 0.95 for the rest: the current favours the states that scatter least, and the bands change within kT of the Fermi level. With only the temperature and the phonons' excitation changed, as in Ziman's formula, it rises by 0.368% per K at 300 K, and falls to 12.0 μΩ cm at 77 K, where that formula errs high. Half of the resistivity at 77 K comes from phonons under 12.1 meV.", "The mean free path, weighted by the current, is 12.7 nm. A square wire 8 nm wide along c, the best of three directions at right angles, would have 76.6 μΩ cm, if its walls scatter every electron diffusely. Wires in other directions may differ: in our two tests on cubic metals, they gave up to 7% more in NiAl, and about twice as much in ReO₃.", "By Drude's formula, the resistivity is scaled from the plasma energy on the Fermi surface's mesh to the converged one. The mean free path isn't scaled, and its change with the mesh isn't given. With an eighth of the points on the mesh for the Fermi surface, the resistivity comes out within 1%, and the wire's differs by 1%. The full mesh's density of states is within 3% of the converged one. The phonons' own mesh wasn't refined. At q = (0, 0, 0.5) and q = (0.5, 0, 0.5) in the reciprocal axes of the cell that is given, where a distortion would double the primitive cell, the phonons are merely interpolated, so an instability there could be missed.", "The remaining notes are on the crystal's structure and ground state.", "Learned potentials relaxed some other structures of this formula and put them higher, and DFT didn't calculate them, so one may still be lower."], "on_the_method": {"known_error": "In our tests it gave 0.35 to 1.6 times the measured resistivities of 37 compounds, and typically 0.85 times, but no crystal in those tests has 4f moments. Those runs had passed the checks that this one failed."}}, "run_times": {"this_property": ["Our DFT code, r²SCAN single point, 2 runs (9 atoms): 8 s (96 k-points) and 20 s (588 k-points) on 4 vCPUs (Intel Xeon).", "Our DFT code, r²SCAN relaxation (9 atoms, 243 k-points, 2 steps): 15 s on 4 vCPUs (Intel Xeon).", "Our DFT code, r²SCAN DFPT electron–phonon coupling with its ground state, Boltzmann resistivity and Eliashberg equations (9 atoms, 324 k-points, 12-point q-mesh, 6,144-point fine k- and q-mesh): 23 min on 60 vCPUs (Intel Xeon).", "Together these used 23 vCPU-hours."]}}